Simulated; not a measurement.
{"formula": "V2Mn2Ga", "space_group": "I4mm", "property": "orbital make-up of the electronic states", "method": {"name": "r²SCAN, with Löwdin's projections of the states", "program": "our DFT code", "known_error": "In our tests on 61 crystals, our DFT code and VASP agreed within 0.05 eV on a centre and 1 point on a share nine times in ten, but another choice of orbitals often changes a share by 10 to 60% of itself, and typically moves a centre by 0.1 eV, or by 0.3 for an early metal's d and 0.7 for a metal's p."}, "notes": ["Our DFT code projects the states on free atoms' orbitals, made orthogonal by Löwdin's method, and our own script averages over energy, so counts and shares are approximate.", "A shell's centre is the mean energy of the middle 80% of its filled states, over all its element's atoms, and its marks are the means around their 10% and 90% points. Its count includes its share of the bonds, so a formally empty shell has one too.", "Energies are from the Fermi level, and states are counted down to −12 eV, or −17 for V 3d, Ga 4s and Ga 4p. A shell may have gaps between its marks, so its centre is a mean and needn't be a level. Weight in a distant band can pull a mark far out, and the centre too.", "Densities of states are of both spins, and are converged to about 5%, except beside narrow peaks and in dips. Those at the Fermi level are averaged over about 0.1 eV, so beside a steep edge they take in its tail.", "The rest of the states lies in shells that aren't named, such as most elements' outer s, or in no orbital, as between the atoms. Most metals' empty p shells aren't projected on, so their neighbours' counts and shares take in part of that weight.", "The remaining notes are on the crystal's structure and ground state.", "r²SCAN can give a metal moments that are too large, or that the real one lacks, and can choose the wrong order.", "r²SCAN's large moments on V or Mn made several metals' volumes over 5% too large in our tests."], "values": {"filled_shells": {"V 3d": {"electrons_per_atom": 3.9, "centre_eV": -1.78, "lower_mark_eV": -3.7, "upper_mark_eV": -0.4}, "Mn 3d": {"electrons_per_atom": 5.7, "centre_eV": -2.64, "lower_mark_eV": -3.9, "upper_mark_eV": -1.1}, "Ga 4s": {"electrons_per_atom": 1.2, "centre_eV": -7.15, "lower_mark_eV": -9.5, "upper_mark_eV": -2.9}, "Ga 4p": {"electrons_per_atom": 2.6, "centre_eV": -3.4, "lower_mark_eV": -7.0, "upper_mark_eV": -1.0}}, "states_at_the_fermi_level_per_eV_per_atom": 0.29, "mean_states_per_eV_per_atom_in_ranges_from_the_fermi_level": {"−1.5 to 0 eV": 0.87, "−0.3 to 0 eV": 0.52, "0 to 0.3 eV": 0.21, "0 to 1.5 eV": 0.62}, "shares_at_the_fermi_level_percent": {"V 3d": 45, "Mn 3d": 26, "Ga 4p": 8, "Ga 4s": 2, "the rest": 19}, "states_at_the_fermi_level_per_eV_per_atom_of_its_element": {"V 3d": 0.33, "Mn 3d": 0.19, "Ga 4s": 0.032, "Ga 4p": 0.11}}, "structure": {"cell": {"a": 3.129, "c": 14.352}, "sites": [["V", "2a", 0, 0, 0], ["V", "2a", 0, 0, 0.2036], ["Mn", "2a", 0, 0, 0.408], ["Mn", "2a", 0, 0, 0.608], ["Ga", "2a", 0, 0, 0.8064]], "relaxed_in": "r²SCAN", "starting_structure": "a calculated one from the Alexandria database"}, "ground_state": {"method": "r²SCAN", "program": "our DFT code", "energy_above_hull_meV_per_atom": 30, "magnetic_order": "ferrimagnetic"}, "notes_on_the_results": {"notes": ["Within 1.5 eV of the Fermi level the density of states, per eV and atom and averaged over about 0.1 eV, is highest (1.33) at −1.20 eV. Within 1.5 eV of the Fermi level it is lowest (0.18) at +0.20 eV."]}, "run_times": {"this_property": ["Our DFT code, r²SCAN single point with density of states (5 atoms, 12×12×12 k-mesh, 21×21×21 k-mesh for the density of states, spin-polarised): 56 s on 16 vCPUs (AMD EPYC)."]}}